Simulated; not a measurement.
{"formula": "SmCoSb3", "space_group": "Pbcm", "property": "orbital make-up of the electronic states", "method": {"name": "r²SCAN, with Löwdin's projections of the states", "program": "our DFT code", "known_error": "In our tests on 61 crystals, our DFT code and VASP agreed within 0.05 eV on a centre and 1 point on a share nine times in ten, but another choice of orbitals often changes a share by 10 to 60% of itself, and typically moves a centre by 0.1 eV, or by 0.3 for an early metal's d and 0.7 for a metal's p."}, "notes": ["Our DFT code projects the states on free atoms' orbitals, made orthogonal by Löwdin's method, and our own script averages over energy, so counts and shares are approximate.", "A shell's centre is the mean energy of the middle 80% of its filled states, over all its element's atoms, and its marks are the means around their 10% and 90% points. Its count includes its share of the bonds, so a formally empty shell has one too.", "Energies are from the Fermi level, and states are counted down to −12 eV, or −17 for Sm 5d, Sb 5s and Sb 5p. A shell may have gaps between its marks, so its centre is a mean and needn't be a level. Weight in a distant band can pull a mark far out, and the centre too.", "Densities of states are of both spins, and are converged to about 5%, except beside narrow peaks and in dips. Those at the Fermi level are averaged over about 0.1 eV, so beside a steep edge they take in its tail.", "The rest of the states lies in shells that aren't named, such as most elements' outer s, or in no orbital, as between the atoms. Most metals' empty p shells aren't projected on, so their neighbours' counts and shares take in part of that weight.", "The d shell of Sm is wide enough to take in part of the neighbours' states, so its weight in the filled states and at the Fermi level can be too high.", "These states are calculated without spin–orbit coupling, which would split Sb 5p.", "The remaining notes are on the crystal's structure and ground state.", "Sm is calculated as trivalent, with its 4f electrons held in the core, so their moment and levels are left out. Its PAW file is pslibrary's, regenerated with an added f projector that was set by agreement with VASP.", "r²SCAN puts the magnetic metals Cr, Fe and Co too low in energy beside many of their compounds, so one that has been made can seem unstable, most of all where that element is among its competing phases.", "The ground state's values with spin–orbit coupling are our DFT code's without it, plus the changes that VASP finds in r²SCAN, since our DFT code can't add it with our PAW files that hold 4f electrons in the core."], "caution": "The crystal's structure or ground state is in some doubt; see the notes after the results.", "structure": {"cell": {"a": 12.647, "b": 6.114, "c": 12.047}, "sites": [["Sm", "4c", 0.2, 0.25, 0], ["Sm", "4d", 0.1962, 0.7211, 0.25], ["Co", "8e", 0.4025, 0.5394, 0.6352], ["Sb", "4c", 0.4729, 0.25, 0], ["Sb", "4c", 0.7209, 0.25, 0], ["Sb", "4d", 0.2855, 0.2317, 0.25], ["Sb", "4d", 0.444, 0.6126, 0.25], ["Sb", "8e", 0.0027, 0.5151, 0.6243]], "relaxed_in": "r²SCAN", "starting_structure": "a calculated one from the Materials Project"}, "values": {"filled_shells": {"Sm 5d": {"electrons_per_atom": 2.3, "centre_eV": -2.75, "lower_mark_eV": null, "upper_mark_eV": -0.7}, "Co 3d": {"electrons_per_atom": 8.1, "centre_eV": -1.69, "lower_mark_eV": -3.4, "upper_mark_eV": -0.6}, "Sb 5s": {"electrons_per_atom": 1.6, "centre_eV": -9.6, "lower_mark_eV": -11.7, "upper_mark_eV": -5.3}, "Sb 5p": {"electrons_per_atom": 3.4, "centre_eV": -3.25, "lower_mark_eV": -6.7, "upper_mark_eV": -1.1}}, "states_at_the_fermi_level_per_eV_per_atom": 0.43, "mean_states_per_eV_per_atom_in_ranges_from_the_fermi_level": {"−1.5 to 0 eV": 0.84, "−0.3 to 0 eV": 0.48, "0 to 0.3 eV": 0.35, "0 to 1.5 eV": 0.41}, "shares_at_the_fermi_level_percent": {"Co 3d": 40, "Sb 5p": 37, "Sm 5d": 15, "Sb 5s": 5, "the rest": 4}, "states_at_the_fermi_level_per_eV_per_atom_of_its_element": {"Sm 5d": 0.32, "Co 3d": 0.86, "Sb 5s": 0.034, "Sb 5p": 0.26}}, "ground_state": {"method": "r²SCAN", "program": "our DFT code", "energy_above_hull_meV_per_atom": 67, "magnetic_order_without_4f_moments": "antiferromagnetic", "kind_of_order_is_decided_in_this_method": false}, "notes_on_the_results": {"notes": ["Part of Sm 5d lies far down, among the s bands, which pull its lower mark down to −8.3 eV, so that isn't given as a value.", "Within 1.5 eV of the Fermi level the density of states, per eV and atom and averaged over about 0.1 eV, is highest (1.50) at −1.15 eV. Within 1.5 eV of the Fermi level it is lowest (0.32) at +0.15 eV.", "The remaining notes are on the crystal's structure and ground state.", "The magnetic order is undecided, since the lowest states are too close to rank with confidence. DFT often gives a metal weak moments, outside its 4f shells, that the real one lacks, so this one's may not be real. In the real crystal, ordered 4f spins can induce such weak moments, and set their order."]}, "run_times": {"this_property": ["Our DFT code, r²SCAN single point with density of states, 2 runs (40 atoms, 396-point k-mesh for the density of states, spin-polarised): 38 min (54 k-points) and 2.0 h (225 k-points) on 16 vCPUs (Intel Xeon)."]}}